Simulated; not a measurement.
{"formula": "CaIrBr6", "space_group": "C2/m", "property": "relaxed structure and formation energy", "method": {"name": "r²SCAN+rVV10", "program": "Our DFT code, and our DFT code for spin–orbit coupling, in r²SCAN's locally collinear form", "known_error": "On crystals of molecules or chains in our tests, it missed measured formation enthalpies by 0.07 eV per atom and volumes by 3% on average. Its competing phases and elements may have used any of our builds. Put on one zero, their energies agreed within 0.13 meV per atom in nine of ten, but about one magnetic run in fifty ended in another state."}, "notes": ["The values with spin–orbit coupling rest on a further run, with no atom moved and the spins started along c. All the others leave it out. In our tests on six compounds, our DFT code and VASP differed by 0.01 eV per atom on average in the coupling's effect on the formation energy.", "The hull is built from a list of measured and predicted phases of these elements, in the same method. Most of those were relaxed by a learned potential and then loosely by DFT, which in a few left the potential's cell as it was.", "In our tests the cohesive energies of 22 transition metals missed by 0.4 eV per atom on average, and a compound carries its elements' errors in proportion.", "A label such as Br1 counts that element's sites, in the structure's order.", "The formation energy is relative to fcc Ca, fcc Ir and solid Br₂.", "Our list of phases has no other structure of this formula, so none was compared.", "Its two gaps alone don't show whether spin–orbit coupling has inverted the bands.", "Without a U, the gap in r²SCAN+rVV10 of a compound with moments on an open d shell can be several times too narrow.", "The magnetic orders were compared without spin–orbit coupling, which is strong on Ir, and can change which is lowest.", "r²SCAN+rVV10 can choose the wrong magnetic order, or give one to a crystal that really has none."], "caution": "Some of these results are doubtful; see the notes after them.", "structure": {"cell": {"a": 8.134, "b": 10.172, "c": 6.939, "beta": 112.14}, "sites": [["Ca", "2a", 0, 0, 0], ["Ir", "2c", 0, 0, 0.5], ["Br", "4i", 0.2705, 0, 0.4231], ["Br", "8j", 0.1321, 0.1746, 0.7681]], "relaxed_in": "r²SCAN+rVV10", "before_relaxation": {"source": "a calculated one from the Alexandria database", "space_group": "C2/m", "cell": {"a": 8.717, "b": 11.264, "c": 6.969, "beta": 112.38}, "sites": [["Ca", "2a", 0, 0, 0], ["Ir", "2c", 0, 0, 0.5], ["Br", "4i", 0.2554, 0, 0.4168], ["Br", "8j", 0.1265, 0.1586, 0.7672]]}}, "values": {"formation_energy_eV_per_atom": -0.96, "energy_above_hull_meV_per_atom": 96, "cohesive_energy_eV_per_atom": 3.3, "band_gap_eV": 0.13, "gap_is_direct": true, "least_direct_gap_eV": 0.13, "density_g_per_cm3": 4.44, "volume_Å3_per_atom": 33.24, "magnetic_order": "ferromagnetic", "kind_of_order_is_decided_in_this_method": false, "net_moment_μB_per_formula_unit": 1.0, "formation_energy_with_spin_orbit_eV_per_atom": -0.975, "band_gap_with_spin_orbit_eV": 0.31, "dimensions_of_bonding": 1, "is_polar": false, "nearest_neighbours_Å": {"Ir–Br": 2.45, "Ca–Br": 2.86}, "neighbours": {"Ca": "6 Br (4 at 2.86 and 2 at 2.93 Å) [CaBr₆ octahedron, angles 75 to 105°]", "Ir": "6 Br (2 at 2.45 and 4 at 2.50 Å) [IrBr₆ octahedron]", "Br1": "1 Ir at 2.45 Å and 1 Ca at 2.93 Å", "Br2": "1 Ir at 2.50 Å and 1 Ca at 2.86 Å"}, "shortest_distances_of_other_pairs_Å": {"Ca–Ir": 3.47}, "lowest_mixture_of_other_formulas": [{"formula": "IrBr3", "space_group": "Fddd", "share_of_atoms": 0.5, "formation_energy_eV_per_atom": -0.388, "structure_is_by_analogy": true}, {"formula": "CaBr2", "space_group": "R-3m", "share_of_atoms": 0.375, "formation_energy_eV_per_atom": -2.298, "structure_is_from": "Alexandria"}, {"formula": "Br2", "share_of_atoms": 0.125}], "energy_above_that_mixture_meV_per_atom": 96}, "notes_on_the_results": {"notes": ["DFT reaches this structure both by itself and after a learned potential has taken the relaxation's first steps. No distortion of lower symmetry was looked for, except any that an order of spins or orbitals brings, so the crystal may be unstable against one.", "Through its 6 Br, Ca shares faces with 2 Ir. Through its 6 Br, Ir shares faces with 2 Ca.", "The strongest bonds, judged by their lengths, form chains, and the shortest contact between those is Br–Br at 3.43 Å.", "The CaBr₂ in the mixture lies 7 meV per atom below a measured form, which is in space group Pnnm (COD 4031227).", "The magnetic order is undecided, since the lowest states are too close to rank with confidence.", "The band gap is direct, at Γ. Both edges of the gap belong to the minority spin.", "Spin–orbit coupling takes its largest spin moment from 0.52 to 0.30 μB.", "The two runs' gaps are 0.31 eV with the coupling and 0.15 eV without it. The gap with the coupling is given as it stands, so its difference from the ground state's own gap includes the change of PAW data. The spins' common axis was held where it started, and another may be lower in energy.", "With spin–orbit coupling, Ir's spin density can point many ways within each atom, and r²SCAN has no unique form for that. The run with it takes the locally collinear form, which follows the spin's direction at each point. The gap and Ir's spin can depend strongly on that choice, and on the code. The projected form, which is our DFT code's default and takes only the spin along one axis, tends to give narrower gaps, and the multicollinear form wider ones. None is known to be the most accurate. We haven't tested this form's energies or densities of states against another code."]}, "run_times": {"relaxation_and_ground_state": ["The learned potential PET-MAD, first guess at the structure, which DFT may not use (8 atoms): 9 s on 4 vCPUs (AMD EPYC).", "Our DFT code, r²SCAN+rVV10 single point, 5 runs (8 atoms): from 6 s (84 k-points, light settings) to 25 s (45 k-points, spin-polarised) on 4 vCPUs (Intel Xeon), summing to 74 s.", "Our DFT code, r²SCAN+rVV10 single point, 19 runs (spin-polarised): from 4 s (8 atoms, 96 k-points, light settings) to 36 s (32 atoms, 25 k-points, light settings) on 16 vCPUs (Intel Xeon), summing to 3.2 min.", "Our DFT code, r²SCAN+rVV10 relaxation, 6 runs (spin-polarised): from 4 s (8 atoms, 36 k-points, 2 steps) to 21 s (16 atoms, 100 k-points, 2 steps) on 16 vCPUs (Intel Xeon), summing to 78 s.", "Our DFT code, r²SCAN+rVV10 single point with band energies, 2 runs (8 atoms, 200 k-points, spin-polarised): 13 s (bands at 20 k-points) and 21 s (bands at 149 k-points) on 16 vCPUs (Intel Xeon).", "Our DFT code, r²SCAN+rVV10 single point with band energies (8 atoms, 45 k-points, bands at 14 k-points, spin-polarised): 21 s on 16 vCPUs (Intel Xeon).", "Our DFT code, r²SCAN+rVV10+SOC single point with band energies (8 atoms, 45 k-points, bands at 14 k-points, with a search for the band edges over many further k-points): 56 s on 16 vCPUs (Intel Xeon).", "Together these used 1.8 vCPU-hours."]}}